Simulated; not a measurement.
{"formula": "RaSrMgP2", "space_group": "Cmc2_1", "property": "refractive index and optical absorption", "method": {"name": "r²SCAN+rVV10 by independent particles, moved to HSE06's gap, without excitons, local fields, phonons or spin–orbit coupling", "program": "dft", "known_error": "In our tests on 54 crystals with direct gaps over 1.2 eV, it missed the refractive index measured below the gap by 3% on average, while Abbe numbers were about a quarter too high, and absorption near the edge was often only half the measured."}, "notes": ["The onsets share the error of HSE06's gap. In our tests on 150 semiconductors to which it gave 1 to 4 eV, HSE06 missed the measured gap by 0.3 eV on average, and was up to about 1 eV too narrow in ionic ones.", "Coordinates of k are in the reciprocal axes of the conventional cell.", "The remaining notes are on the crystal's structure and ground state.", "Nearly all the compounds of Ra from which the hull is built are copies of like elements' compounds, so a missing competing phase is likelier than usual.", "The gap in r²SCAN+rVV10 is typically 20 to 30% too narrow, by our tests."], "caution": "Some of these results are doubtful; see the notes after them.", "values": {"refractive_index_at_long_wavelengths": 2.7, "electronic_permittivity": 7.3, "refractive_index_at_589_nm": 3.14, "refractive_index_at_589_nm_by_polarisation": {"along a": 3.08, "along b": 3.18, "along c": 3.15}, "birefringence_at_long_wavelengths": 0.043, "birefringence_at_589_nm": 0.099, "abbe_number": null, "onset_of_direct_absorption_at_1_per_μm_eV": 1.9, "onset_above_band_gap_eV": 0.31, "onset_of_direct_absorption_at_10_per_μm_eV": 2.6, "direct_absorption_at_589_nm_per_μm": 2.2, "efficiency_of_an_ideal_solar_cell_0.5_μm_thick_by_direct_absorption_percent": 20.2}, "structure": {"cell": {"a": 4.465, "b": 17.548, "c": 7.454}, "sites": [["Ra", "4a", 0, 0.2022, 0], ["Sr", "4a", 0, 0.0314, 0.3086], ["Mg", "4a", 0, 0.4101, 0.1555], ["P", "4a", 0, 0.1589, 0.5748], ["P", "4a", 0, 0.4466, 0.5122]], "relaxed_in": "r²SCAN+rVV10", "starting_structure": "a guess, made by putting other elements into another crystal's structure, with its cell estimated from like compounds, by learned potentials and a fit to DFT's volumes"}, "ground_state": {"method": "r²SCAN+rVV10", "program": "dft", "energy_above_hull_meV_per_atom": 0, "magnetic_order": "none"}, "notes_on_the_results": {"notes": ["Every transition is moved up by 0.33 eV, which makes the least direct gap 1.78 eV, as in HSE06. The band gap in HSE06 is 1.59 eV, and without phonons nothing is absorbed between the two.", "The transition across r²SCAN+rVV10's least direct gap, at the zone-boundary point k = (0, 1, 0), is weak: its Kane energy 2|p|²/m is 0.24 eV, as a mean over polarisations (0.00 along a, 0.00 along b and 0.73 along c). The first transition at that point whose mean Kane energy is 1 eV or more lies 0.76 eV higher.", "Some polarisation reaches 1 per μm at 1.83 eV, and at 2.09 eV all of them do, a spread of 0.26 eV. By axis, it is first reached at 1.91 eV along a, 2.09 eV along b and 1.83 eV along c.", "Up to 9 eV, the mean ε₂, smoothed by 0.1 eV, has a peak of 12 at 4.3 eV.", "Light of 589 nm lies above the direct gap, so the index there is the real part of a complex one, which we haven't tested and which can change fast with the wavelength. The mean index rises by 0.5118 from 656 to 486 nm, for an Abbe number of 4.2, which doesn't count, since the crystal absorbs at or near those wavelengths.", "Sunlight (AM1.5G) offers 25.8 mA/cm² above the band gap of 1.59 eV, of which a film 500 nm thick on a mirror, with no reflection at its front, absorbs 17.1 by direct transitions. With only the radiative loss of a perfect absorber with that gap, a film's efficiency would be 20.2%."]}, "run_times": {"this_property": ["HSE06 single point with band energies (10 atoms, 48 k-points, bands at 2 k-points): 23 s on 16 vCPUs (Intel Xeon).", "r²SCAN+rVV10 single point with independent-particle optics, 2 runs (10 atoms, 60 k-points): 65 s (1 k-point for the optics, 37 empty bands) and 11 min (72 empty bands, k·p interpolation between the k-points) on 4 vCPUs (Intel Xeon).", "Together these used 54 vCPU-minutes."]}}